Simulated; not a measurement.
{"formula": "KSn", "space_group": "I4_1/acd", "property": "Mössbauer parameters", "of": {"nucleus": "119Sn"}, "method": {"name": "r²SCAN", "program": "dft", "known_error": "In our tests its isomer shifts missed 27 measured ones by 0.12 mm/s on average, and its splittings were typically a quarter off, and too large for tin(II)."}, "notes": ["The parameters are for atoms at rest. Velocities are for the γ ray of 23.87 keV. The splitting has the sign of eQVzz, for the excited level's tabulated quadrupole moment Q of −132 mb (Stone, IAEA, INDC(NDS)-0833, 2021).", "The isomer shift is against CaSnO₃ or SnO₂, from the density at the nucleus by a straight line that is fitted to the measured shifts of 27 sites. How well it ranks similar crystals hasn't been tested.", "Spin–orbit coupling is left out, which can move the gradients at and beside Sn. In our tests it moved some heavy elements' by next to nothing, and Bi's in Bi₂Se₃ by over half."], "structure": {"origin_choice": 2, "cell": {"a": 11.439, "c": 18.75}, "sites": [["K", "16e", 0.1367, 0, 0.25], ["K", "16f", 0.123, 0.373, 0.125], ["Sn", "32g", 0.0656, 0.1381, 0.4307]], "relaxed_in": "r²SCAN", "starting_structure": "a measured one from the Crystallography Open Database"}, "values": {"sites": {"Sn": {"isomer_shift_mm_per_s": 2.31, "quadrupole_splitting_mm_per_s": 0.49, "Vzz_1e21_V_per_m2": -5.48, "asymmetry": 0.72, "Vzz_axis": "at 32° to its shortest bond (to Sn)"}}}, "ground_state": {"method": "r²SCAN", "program": "dft", "energy_above_hull_meV_per_atom": 0, "magnetic_order": "none"}, "notes_on_the_results": {"notes": ["By Löwdin's projections, Sn's valence shell holds 1.63 s and 2.99 p electrons, of which the p orbital along the axis of Vzz holds 1.05 electrons, and the two across it 0.97 each on average. These counts move charge from anions to cations, so they compare only between sites with like neighbours, and to about 0.03 electron. In our tests an imbalance of under 0.2 electron followed the gradient poorly. In a few test crystals an s electron was worth about +3.6 mm/s of shift, and a p electron −0.4.", "The remaining notes are on the crystal's structure and ground state.", "At its size, the gap in r²SCAN is typically 20 to 40% too narrow, by our tests, and can be under half the real one."]}, "run_times": {"this_property": ["r²SCAN single point with electric field gradients (32 atoms, 32 k-points): 15 s on 16 vCPUs (AMD EPYC).", "r²SCAN single point (32 atoms, 32 k-points): 23 s on 16 vCPUs (AMD EPYC).", "Together these used 10 vCPU-minutes."]}}